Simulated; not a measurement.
{"step": "IrF6* → IrF5* + F*", "covered_by": "Cl*, 12 in the cell, or 7.6 a nm²", "face": "IrSi(011)", "about": "Part of a network of reactions for the thermal atomic layer deposition of IrSi on itself. The slab was cut from the crystal at rev-vdW-DF2's lattice (a = 5.556, b = 3.295, c = 6.265 Å), and is 7.4 Å thick, with its lowest 50% of atoms held and Si outermost. In rev-vdW-DF2 it had the lowest surface energy, by only 1 to 3%, of 38 endings of 9 low-index faces that aren't polar, each in its smallest cell, at chemical potentials midway between those of the film's equilibria with its two neighbouring solids. In rev-vdW-DF2's tests of this slab with Cl, CO and an adatom, a finer k-mesh than the energies' moved an energy of adsorption by up to 0.03 eV (1.6%), and more held layers by 0.07 eV (4.1%), where the percentages are of those energies' mean size.", "method": "Plane-wave PAW DFT in our DFT code. rev-vdW-DF2 made the structures and vibrations, from starts that learned potentials proposed, and r²SCAN+rVV10, optB88-vdW and RPBE are single points on those structures. optB88-vdW is close kin to rev-vdW-DF2, so their agreement shows little. RPBE has no dispersion, so it binds large fragments too weakly, to the slab and to each other. A star marks what is adsorbed. Energies are electronic, with no zero-point energy unless they say so. PET-MAD ran with D3 dispersion. The slab is Ir48Si48, with its lowest 48 atoms held, in a cell of 1.57 nm² by 25 Å, with a dipole correction. Its k-mesh is 2×2 shifted for structures and 2×2 shifted for energies, which are extrapolated from a Gaussian smearing of 0.2 eV. Each energy had a search for lower electronic states. rev-vdW-DF2's also tested for a magnet, and the other methods have spin only where it found one. In a bond or a structure the slab's atoms are marked (s) and the layer's (l), and z is from the slab's highest atom under the layer alone. Atoms count as bonded within 1.22 times the sum of their covalent radii plus 0.1 Å, and hollows of different stacking aren't told apart. Wavenumbers are with the slab held still, so by the reduced mass the stretch of a bond to one of its atoms is too low, by up to about half where that atom is much the lighter. The layer is held still too, so the stretch of a heavy atom's bond to one of its light atoms can be several times too low. The layer's copies are spectators, and whatever the equation names is added to them. Every structure has that same count, which stay whole on the slab but are arranged anew, and its energy is taken against the layer alone, as its own search arranged it, which needn't be the lowest way. What is added can squeeze the spectators into the rest of a small cell, which can cost more than on a wide face at this coverage. Only a metal atom that is added, bare or in a complex, may bond to spectators, and not if one of its ligands is their like. Any other bond to one counts as another species, and so as another step. Whether such a layer would form, or last at a process's temperature, isn't tested here. Each reactant and product is at its lowest found, in a cell of its own with the whole layer. But IrF6* was sought by landing the free molecule, so a lower form may lie behind a barrier. A path may pass through such a form, and the values still count from the given one.", "the_layer_alone_in_rev-vdW-DF2": {"copies_by_their_bonds": {"Cl to 1 Si": 8, "Cl to 2 Ir": 4}}, "search": "The learned potential PET-MAD began 18 scans and 40 guesses with the bonds half made, tried tops in 64 further arrangements of the spectators, and refined the lowest. DFT tried 3 of its lowest paths, and a lower one may exist. Moves between sites, of the spectators too, are taken to be faster than the step.", "known_errors": ["Against 15 barriers of small molecules on Ru, Rh, Ir and NiAl, derived from measurements (three are those of functionals that match molecular beams, one of them RPBE), the mean absolute error was 0.41 eV (46% of the mean size) in rev-vdW-DF2, 0.50 (55%) in r²SCAN+rVV10, 0.35 (39%) in optB88-vdW and 0.16 (18%) in RPBE. On average rev-vdW-DF2 put the 7 from the gas 0.56 eV (77%) too low, the 5 splittings on the surface 0.29 eV (31%) too low and the 3 recombinations 0.28 eV (22%) too high. In rev-vdW-DF2, 29 differences between them of over 0.2 eV (0.87 on average) were 58% off, and 86% had the right sign. So rev-vdW-DF2 missed our pass mark (0.2 eV and 25%, with differences under 50% off and 85% right in sign). RPBE met it. Trends between faces are barely tested. No measured case had a halogen, a precursor or a large ligand, or was on Mo or a silicide.", "In all 26 whole reactions that were checked against tabulated enthalpies (of metal halides, carbonyls and RuO₄), all four methods put the way from the gaseous precursor to the film too far uphill, by a mean 1.6 to 1.9 eV a molecule (47% to 57% of the mean size). Their spread doesn't show this error, and how it's shared among the steps is unknown.", "That check is of clean faces. Among spectators only two values were checked, water's binding among O on Ru and CO's barrier to burning among O on Rh (with 0.44 of a layer, against the measured 0.5), and the mean absolute error was 0.18 eV (20% of the mean size) in rev-vdW-DF2, 0.33 (37%) in r²SCAN+rVV10, 0.18 (21%) in optB88-vdW and 0.27 (30%) in RPBE. These are too few for a pass.", "A lower arrangement may exist. A fragment that is no step's reactant has seldom had such a start.", "Of 161 random states and tops on covered faces, a search twice as long from another seed found one lower by over 0.1 eV for 29 (18%), by 1.12 eV at most, and only a higher one for 25. It found one for 1 of the 2 that had none.", "In 14 random cases with no spin in the narrower cells, VASP's r²SCAN+rVV10 gave the saddles' heights over their two ends within 0.008 eV of this program's on average (1.0% of their mean size), and 0.04 eV at worst."], "outcome": "The top is a saddle that was converged on DFT's forces, with a negative curvature along its mode. DFT relaxations from its two sides gave the structures before and after it. Those could stop at 0.05 eV/Å, so either may be a shelf and no true minimum. The saddle's mode hardly changes the reacting Ir–F distance, so it's mainly another motion, such as a turn, a slide or an approach to the slab.", "top_above_the_reactants_eV": {"covered": {"rev-vdW-DF2": 0.31, "r²SCAN+rVV10": 0.3, "optB88-vdW": 0.3, "RPBE": 0.37, "range": "0.07 eV, 22% of their mean size (0.01 eV without RPBE)"}, "clean": {"rev-vdW-DF2": 0.15, "r²SCAN+rVV10": 0.21, "optB88-vdW": 0.15, "RPBE": 0.3}}, "top_above_the_free_molecule_eV": {"covered": {"rev-vdW-DF2": -2.07, "r²SCAN+rVV10": -2.44, "optB88-vdW": -2.3, "RPBE": -0.01, "range": "2.43 eV, 143% of their mean size (0.37 eV without RPBE)", "signs": "too near zero to tell"}, "clean": {"rev-vdW-DF2": -4.21, "r²SCAN+rVV10": -4.66, "optB88-vdW": -4.45, "RPBE": -3.12}}, "rise_of_the_top_from_the_clean_face_eV": {"rev-vdW-DF2": 2.15, "r²SCAN+rVV10": 2.22, "optB88-vdW": 2.15, "RPBE": 3.11, "range": "0.96 eV, 40% of their mean size (0.07 eV without RPBE)", "signs": "agree"}, "rates": {"about": "By transition-state theory, at kT/h over the highest in free energy of the top and the two sides, with no tunnelling, diffusion or count of equivalent paths. Where two fragments meet, a constant is per site, and is to be multiplied by both coverages. The adsorbate's atoms vibrate harmonically on a rigid slab, with imaginary modes and those under 50 cm⁻¹ raised to that, which understates the entropy of what is loosely bound. They leave out the layer's own vibrations and the entropy of its arrangements. The products apart have no energy here, so no rise to them is counted.", "°C": [200, 300, 400], "forward": {"rev-vdW-DF2_zero_point_change_to_the_top_eV": -0.01, "rev-vdW-DF2_prefactor_over_the_top_at_300_°C_per_s": "3.5e+12", "log10_rate_constant_per_s": {"rev-vdW-DF2": [9.4, 9.9, 10.3], "r²SCAN+rVV10": [9.5, 10.0, 10.4], "optB88-vdW": [9.5, 10.0, 10.4], "RPBE": [8.7, 9.4, 9.9], "range": [0.8, 0.6, 0.5], "range_without_RPBE": [0.1, 0.1, 0.1]}}, "from_the_gas": {"about": "Of an ideal gas that is trapped at every collision, and then either leaves or takes this step, on 15 sites a nm². It assumes a free way to where the path begins, which may be a ready hole in the layer, so the real chance may be orders of magnitude lower.", "collisions_per_site_and_s_at_10_Pa": [4600.0, 4200.0, 3900.0], "log10_chance_per_collision_if_the_way_in_is_free": {"rev-vdW-DF2": [0.0, 0.0, 0.0], "r²SCAN+rVV10": [0.0, 0.0, 0.0], "optB88-vdW": [0.0, 0.0, 0.0], "RPBE": [-4.2, -4.0, -3.9], "range": [4.2, 4.0, 3.9], "range_without_RPBE": [0.0, 0.0, 0.0]}}}, "in_rev-vdW-DF2": {"apart": {"IrF6*": "F to 1 Si (×2); F to 1 Ir"}, "along_the_path": {"before": {"eV_against_the_top_on_the_structures_mesh": -0.06, "parting_Ir1–F5_Å": 2.19, "bonded": "F to 1 Si (×2)"}, "top": {"eV_against_the_top_on_the_structures_mesh": 0.0, "parting_Ir1–F5_Å": 2.25, "bonded": "F to 1 Si (×2)"}, "after": {"eV_against_the_top_on_the_structures_mesh": -0.3, "parting_Ir1–F5_Å": 3.08, "bonded": "Ir to 1 Ir and 1 Si; F to 1 Ir; F to 1 Si (×2)"}}, "at_the_top": {"bonds_to_the_slab_Å": {"F5–Si(s)": [1.67], "F7–Si(s)": [1.69]}, "own_bonds_Å": {"Ir1–F2": 1.88, "Ir1–F3": 1.99, "Ir1–F4": 1.9, "Ir1–F5": 2.25, "Ir1–F6": 1.88, "Ir1–F7": 2.16}, "bader_charge_e": -1.82, "bader_charges_e": {"Ir1": 1.92, "F2": -0.49, "F3": -0.63, "F4": -0.52, "F5": -0.81, "F6": -0.49, "F7": -0.8}, "work_function_eV": {"the_layer_alone": 5.96, "with_it": 6.65}, "moment_of_the_cell_μB": 0.94, "wavenumbers_cm-1": "32i 45 59 75 88 124 163 176 183 195 199 218 237 272 328 436 515 537 608 619 631", "to_the_nearest_spectators_Å": ["F3–Cl(l) 3.01", "F5–Cl(l) 3.03", "F7–Cl(l) 3.14"], "structure_Å": "Ir1 0.00 0.00 2.50; F2 1.42 0.90 3.34; F3 1.28 -0.98 1.33; F4 -1.34 0.82 3.57; F5 -0.19 2.03 1.53; F6 0.07 -1.59 3.51; F7 -1.60 -1.09 1.53; Si(s) -0.32 2.20 -0.13; Si(s) -1.66 -1.08 -0.15; Cl(l) 4.16 -0.48 2.05; Cl(l) -1.34 4.80 1.09; Cl(l) -0.48 -3.99 1.06"}}, "notes": ["On the clean face, the saddle's mode hardly changes the reacting Ir–F distance, so it's mainly another motion, such as a turn, a slide or an approach to the slab.", "The top's structure and vibrations were found without spin. Its single point has spin, which lowers it by 0.05 eV in rev-vdW-DF2."], "doubts": ["The barrier to getting through the layer from the gas has no estimate here, and may be what limits this step.", "Some of these results are doubtful; see the notes after them."], "notes_on_the_results": {"doubts": ["On PET-MAD 21 of 112 starts of IrF6* on the clean face broke up, so it may split as it lands. Its state is only the lowest that stayed whole."]}, "run_times": ["a search for a fragment's layers with the learned potential PET-MAD (120 atoms): 4,595 s on 16 vCPUs (AMD EPYC).", "anneals by molecular dynamics, and relaxations with a learned potential, and not DFT (108 atoms): 112 s on one shared H100.", "relaxations with a learned potential, and not DFT (108 atoms): 1 s on one shared H100.", "rev-vdW-DF2 relaxation of a slab in our DFT code, 5 runs (108 atoms): 113 to 316 s each on 16 vCPUs (AMD EPYC, Intel Xeon).", "rev-vdW-DF2 single point on a slab in our DFT code, with a search for lower electronic states, 4 runs (108 to 115 atoms): 77 to 1,663 s each on 16 vCPUs (AMD EPYC, Intel Xeon).", "a search for a fragment's poses with the learned potential PET-MAD (103 atoms): 620 s on 16 vCPUs (AMD EPYC).", "a search for a step's saddles with the learned potential PET-MAD, 2 runs (103 to 115 atoms): 1,423 to 1,889 s each on 16 vCPUs (AMD EPYC).", "a search for a fragment's poses among spectators with the learned potential PET-MAD (115 atoms): 293 s on 16 vCPUs (AMD EPYC).", "rev-vdW-DF2 search for a saddle and its ends in our DFT code, with the learned potential PET-MAD choosing the steps, 2 runs (115 atoms): 1,152 to 1,917 s each on 16 vCPUs (AMD EPYC).", "r²SCAN+rVV10 single point on a slab in our DFT code, with a search for lower electronic states, 2 runs (108 to 115 atoms): 238 to 674 s each on 16 vCPUs (AMD EPYC, Intel Xeon).", "optB88-vdW single point on a slab in our DFT code, with a search for lower electronic states, 2 runs (108 to 115 atoms): 85 to 616 s each on 16 vCPUs (AMD EPYC, Intel Xeon).", "RPBE single point on a slab in our DFT code, with a search for lower electronic states, 2 runs (108 to 115 atoms): 28 to 292 s each on 16 vCPUs (AMD EPYC).", "rev-vdW-DF2 force constants of an adsorbate by finite differences in our DFT code, 2 runs (115 atoms): 585 to 1,047 s each on 16 vCPUs (AMD EPYC, Intel Xeon)."]}